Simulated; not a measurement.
{"formula": "Fe3Ni2", "space_group": "P4/mmm", "property": "orbital make-up of the electronic states", "method": {"name": "r²SCAN, with Löwdin's projections of the states", "program": "our DFT code", "known_error": "In our tests on 61 crystals, our DFT code and VASP agreed within 0.05 eV on a centre and 1 point on a share nine times in ten, but another choice of orbitals often changes a share by 10 to 60% of itself, and typically moves a centre by 0.1 eV, or by 0.3 for an early metal's d and 0.7 for a metal's p."}, "notes": ["Our DFT code projects the states on free atoms' orbitals, made orthogonal by Löwdin's method, and our own script averages over energy, so counts and shares are approximate.", "A shell's centre is the mean energy of the middle 80% of its filled states, over all its element's atoms, and its marks are the means around their 10% and 90% points. Its count includes its share of the bonds, so a formally empty shell has one too.", "Energies are from the Fermi level, and states are counted down to −12 eV. A shell may have gaps between its marks, so its centre is a mean and needn't be a level. Weight in a distant band can pull a mark far out, and the centre too.", "Densities of states are of both spins, and are converged to about 5%, except beside narrow peaks and in dips. Those at the Fermi level are averaged over about 0.1 eV, so beside a steep edge they take in its tail.", "The rest of the states lies in shells that aren't named, such as most elements' outer s, or in no orbital, as between the atoms. Most metals' empty p shells aren't projected on, so their neighbours' counts and shares take in part of that weight.", "The remaining notes are on the crystal's structure and ground state.", "r²SCAN puts the magnetic metals Cr, Fe and Co too low in energy beside many of their compounds, so one that has been made can seem unstable, most of all where that element is among its competing phases.", "r²SCAN can give a metal moments that are too large, or that the real one lacks, and can choose the wrong order."], "structure": {"cell": {"a": 2.504, "c": 18.058}, "sites": [["Fe", "1a", 0, 0, 0], ["Fe", "1d", 0.5, 0.5, 0.5], ["Fe", "2g", 0, 0, 0.1965], ["Fe", "2g", 0, 0, 0.3924], ["Ni", "2h", 0.5, 0.5, 0.0981], ["Ni", "2h", 0.5, 0.5, 0.2947]], "relaxed_in": "r²SCAN", "starting_structure": "a calculated one from the Materials Project"}, "values": {"filled_shells": {"Fe 3d": {"electrons_per_atom": 6.7, "centre_eV": -2.86, "lower_mark_eV": -4.9, "upper_mark_eV": -0.9}, "Ni 3d": {"electrons_per_atom": 8.8, "centre_eV": -2.33, "lower_mark_eV": -4.3, "upper_mark_eV": -1.0}}, "states_at_the_fermi_level_per_eV_per_atom": 0.67, "mean_states_per_eV_per_atom_in_ranges_from_the_fermi_level": {"−1.5 to 0 eV": 1.38, "−0.3 to 0 eV": 0.76, "0 to 0.3 eV": 0.55, "0 to 1.5 eV": 0.73}, "shares_at_the_fermi_level_percent": {"Fe 3d": 60, "Ni 3d": 24, "the rest": 16}, "states_at_the_fermi_level_per_eV_per_atom_of_its_element": {"Fe 3d": 0.67, "Ni 3d": 0.4}}, "ground_state": {"method": "r²SCAN", "program": "our DFT code", "energy_above_hull_meV_per_atom": 18, "magnetic_order": "ferromagnetic"}, "notes_on_the_results": {"notes": ["Within 1.5 eV of the Fermi level the density of states, per eV and atom and averaged over about 0.1 eV, is highest (3.02) at −1.35 eV. Within 1.5 eV of the Fermi level it is lowest (0.43) at +0.55 eV."]}, "run_times": {"this_property": ["Our DFT code, r²SCAN single point with density of states (10 atoms, 588 k-points, 2,704-point k-mesh for the density of states, spin-polarised): 50 s on 16 vCPUs (AMD EPYC)."]}}